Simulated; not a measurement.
{"formula": "Sr2FeIrO6", "space_group": "C2/m", "property": "magnetocrystalline anisotropy and orbital moments", "method": {"name": "r²SCAN with spin–orbit coupling, by second variation with a local stand-in for r²SCAN's exchange–correlation kernel in the spins' response", "program": "dft", "known_error": "On 20 ferromagnetic metals in our tests, given their measured structures and orders, it had the measured easy direction for 15 and the anisotropy constant within a factor of two for 10, but another order can reverse its sign."}, "notes": ["These values belong to the calculated collinear order, which may well not be the real one, and another order would have others.", "The finest k-mesh has 2,744 points, with 77 empty bands and a smearing of 0.1 eV.", "An element's sites are numbered as they come in the structure.", "The remaining notes are on the crystal's structure and ground state.", "The magnetic orders were compared without spin–orbit coupling, which is strong on Ir, and can change which is lowest.", "r²SCAN+U can choose the wrong magnetic order, or give one to a crystal that really has none."], "caution": "The crystal's structure or ground state is in some doubt; see the notes after the results.", "values": {"anisotropy_constant_MJ_per_m3": null}, "structure": {"cell": {"a": 9.629, "b": 5.552, "c": 5.596, "beta": 125.49}, "sites": [["Sr", "4i", 0.2499, 0, 0.7483], ["Fe", "2a", 0, 0, 0], ["Ir", "2d", 0, 0.5, 0.5], ["O", "4i", 0.2526, 0, 0.2074], ["O", "8j", 0.0235, 0.2525, 0.2766]], "relaxed_in": "r²SCAN+U (U = 2.5 eV on Fe)", "starting_structure": "a calculated one from the Materials Project"}, "ground_state": {"method": "r²SCAN+U", "program": "dft", "energy_above_hull_meV_per_atom": 0, "magnetic_order": "ferromagnetic"}, "notes_on_the_results": {"notes": ["None of the figures below is given as a value, since it is an oxide or a halide that comes out as a metal, which is often false and then spoils the anisotropy.", "Spin–orbit coupling is added to the collinear state by second variation. In r²SCAN the spin moments within atomic spheres are Fe 3.81, Ir 0.97, O1 0.24, O2 0.24 μB. This calculation leaves out the U, so its moments and gap differ from the ground state's. The net spin moment gives μ₀M = 0.67 T. The magnetic atoms are taken to be those of Fe and Ir.", "The easiest direction comes out as [−0.07 −0.24 1]. Spins along [−0.17 1 0.03] cost 0.55 meV per magnetic atom more, and along [0.84 0.26 1], the hardest, 1.40. The barrier between the first two is K = 1.45 MJ/m³, to within about 0.44 from the k-points and their smearing.", "Orbital moments within atomic spheres, in second variation, with the spins along [−0.07 −0.24 1] and then along [−0.17 1 0.03], and positive where parallel to the atom's spin: Fe 0.043 and 0.042; Ir 0.140 and 0.123; O1 0.014 and 0.013; O2 0.012 and 0.012 μB.", "The remaining notes are on the crystal's structure and ground state.", "The crystal's relaxation began in space group P-1 with 10 atoms in the primitive cell, and ended within 0.03 Å of the higher symmetry of space group C2/m.", "The crystal comes out as a metal with its U, which suits insulators: a U favours moments, and an order of charges or orbitals that would open a gap can be missed."]}, "run_times": {"this_property": ["r²SCAN single point with force-theorem magnetic anisotropy, 2 runs (10 atoms, 7×7×7 k-mesh, spin-polarised): 54 s and 2.8 min (14×14×14 k-mesh for the non-self-consistent bands) on 16 vCPUs (AMD EPYC).", "pymatgen, Ewald sums of magnetic dipoles: 1 s on 4 vCPUs (AMD EPYC).", "Together these used 59 vCPU-minutes."]}}